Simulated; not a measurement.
{"formula": "Pd5Au7", "space_group": "C2/m", "property": "Bader charges", "method": {"name": "r²SCAN, with Bader's analysis of the density", "program": "our DFT code", "known_error": "In our tests on over 100 crystals, our DFT code's and VASP's mean charges of an element differed by 0.01 e in the median, and by about 0.3 e at most, in perchlorates, where our DFT code's match a calculation with all the electrons."}, "notes": ["Sites are numbered by element in the order of the structure's list, and are given only where an element's atoms differ by 0.05 e or more.", "A Bader charge is not an oxidation state: in a salt it's usually smaller, and in an alloy it also counts how the atoms share the space.", "Our own script averages the atoms' charges, and gives any maximum of the density on a bond between two like atoms of a non-metal or metalloid to those atoms.", "Electrons between the atoms, as in an electride, count as an atom's unless the density has a maximum there.", "The values leave out spin–orbit coupling."], "structure": {"cell": {"a": 14.673, "b": 2.861, "c": 10.606, "beta": 117.74}, "sites": [["Pd", "2a", 0, 0, 0], ["Pd", "4i", 0.1674, 0, 0.5009], ["Pd", "4i", 0.3064, 0, 0.2524], ["Au", "2d", 0, 0.5, 0.5], ["Au", "4i", 0.0286, 0, 0.7509], ["Au", "4i", 0.3328, 0, 0.9966], ["Au", "4i", 0.3584, 0, 0.7461]], "relaxed_in": "r²SCAN", "starting_structure": "a calculated one from the Alexandria database"}, "values": {"mean_charges_e": {"Pd": 0.06, "Au": -0.04}, "charges_of_unlike_sites_e": {"Au1": -0.05, "Au2": -0.02, "Au3": -0.03, "Au4": -0.07}, "mean_basin_volumes_Å3": {"Pd": 15.4, "Au": 17.2}}, "ground_state": {"method": "r²SCAN", "program": "our DFT code", "energy_above_hull_meV_per_atom": 31, "magnetic_order": "none"}, "run_times": {"this_property": ["Our DFT code, r²SCAN single point with Bader charges (12 atoms, 480 k-points): 37 s on 16 vCPUs (Intel Xeon)."]}}